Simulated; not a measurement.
{"material": "amorphous Ga₀.₉Ge₀.₁O₁.₅₅ on Si", "family": "amorphous insulators on silicon, germanium and other cubic channels", "design": {"channel": "Si", "host": "Ga", "guest": "Ge", "share": 0.1, "nitrogen": 0}, "what": "one cell of amorphous Ga₀.₉Ge₀.₁O₁.₅₅", "formula": "Ga44Ge5O76", "method": "Quenched from the melt with the learned potential PET-MAD, which also gave the vibrations, and relaxed with its cell in r²SCAN (our DFT code). The gap with vibrations is from one snapshot, so its difference from the gap at rest is noisy. A gap is at Γ. It passes over one filled level for every 20 anions, and up to as many empty ones that are spread over fewer than ten atoms. The optical permittivity is from r²SCAN in VASP.", "check_against_measurements": {"summary": "This method failed its check, against internal photoemission from one group on 12 channels and photoemission from seven groups on silicon. Between channels, a change in the insulator's conduction edge over the channel's valence edge was 0.68 eV off (root mean square), where 0.5 was allowed and predicting no change gives 0.70. A change of insulator was 0.69 eV off for electrons, against 0.64, and 0.87 for holes, against 0.92. Without silica, both were about twice as far off as predicting no change. Against internal photoemission, the conduction edges of insulators other than silica lay 0.5 eV too low on silicon, on average, and 0.5 eV too high on germanium. Barriers for holes were 0.7 eV too high on average, and Al₂O₃'s and HfO₂'s on silicon 0.9 to 2.3 eV too high. Nine of the alloy channels weren't compared, SiGe among them. The channel's gap, which the barrier for electrons subtracts, is unchecked, as are the density, the permittivity and the bonds.", "properties": {}}, "caveats": ["By our own rule, a cell is partly crystallised if its cations' strongest Bragg peak is over half a perfect crystal's. Glassy ones have 0.15 to 0.4 of it, and some lie between.", "The hybrid's gaps of these glasses can miss those of real films by about 2 eV either way. Silica's is 9.9 eV against a measured 8.9 (Afanas'ev and Stesmans, 2000)."], "quench_ps": 15.0, "partly_crystallised": false, "density_g_cm3": 4.935, "optical_permittivity_zz": 3.352, "gap_ev": {"r2scan": 2.555, "hse06": 3.744, "dielectric_dependent_pbe0": 4.986, "dielectric_dependent_pbe0_with_vibrations": 4.791}, "cations": {"Ga": {"anions_around": 4.477, "median_bond_angstrom": 1.88}, "Ge": {"anions_around": 4.8, "median_bond_angstrom": 1.815}}, "largest_force_left_ev_angstrom": 0.045, "structure_from_learned_potential": {"lattice_angstrom": [[11.614, 0.0, 0.0], [0.0, 11.614, 0.0], [0.0, 0.0, 11.614]], "sites_fractional": [["Ga", 0.9526, 0.4053, 0.4496], ["O", 0.7693, 0.3349, 0.1242], ["O", 0.1619, 0.8499, 0.894], ["O", 0.9622, 0.2602, 0.0468], ["Ga", 0.8732, 0.3822, 0.7309], ["Ga", 0.7771, 0.2659, 0.9699], ["O", 0.8146, 0.9962, 0.7581], ["Ga", 0.5649, 0.4131, 0.9474], ["Ga", 0.5732, 0.6194, 0.4399], ["Ga", 0.3001, 0.8379, 0.8022], ["Ga", 0.8338, 0.7608, 0.0163], ["O", 0.7799, 0.0973, 0.99], ["O", 0.3337, 0.8452, 0.1222], ["O", 0.1228, 0.6152, 0.7788], ["O", 0.1582, 0.3301, 0.9225], ["Ga", 0.7103, 0.9968, 0.8772], ["Ga", 0.3983, 0.5516, 0.8132], ["O", 0.1837, 0.5706, 0.5248], ["Ga", 0.4374, 0.0414, 0.774], ["Ga", 0.7427, 0.6527, 0.6691], ["O", 0.1487, 0.6791, 0.2784], ["Ga", 0.1384, 0.0593, 0.2229], ["O", 0.2992, 0.9996, 0.8396], ["O", 0.747, 0.1045, 0.2525], ["O", 0.0164, 0.9395, 0.6916], ["O", 0.4524, 0.0176, 0.4706], ["O", 0.4569, 0.1609, 0.6717], ["Ge", 0.7459, 0.4953, 0.0717], ["O", 0.4404, 0.8849, 0.7237], ["O", 0.8812, 0.7973, 0.3292], ["O", 0.3879, 0.1733, 0.0727], ["O", 0.9584, 0.5677, 0.4208], ["O", 0.8491, 0.2459, 0.8105], ["Ga", 0.0959, 0.6504, 0.4277], ["O", 0.5585, 0.044, 0.8752], ["O", 0.404, 0.42, 0.9946], ["O", 0.7075, 0.6524, 0.3607], ["O", 0.2802, 0.1028, 0.2868], ["O", 0.6297, 0.5797, 0.5816], ["Ga", 0.4386, 0.4836, 0.1439], ["Ga", 0.23, 0.6402, 0.6521], ["O", 0.4812, 0.3986, 0.7502], ["O", 0.0554, 0.4646, 0.1716], ["Ga", 0.5258, 0.1305, 0.0117], ["Ga", 0.9366, 0.1043, 0.7476], ["Ga", 0.833, 0.5623, 0.3175], ["Ge", 0.5085, 0.3575, 0.3716], ["Ga", 0.9984, 0.137, 0.453], ["Ga", 0.0847, 0.7127, 0.9048], ["Ga", 0.9699, 0.8609, 0.2089], ["O", 0.2306, 0.8019, 0.6602], ["O", 0.427, 0.2517, 0.4374], ["O", 0.1711, 0.0272, 0.5066], ["O", 0.2733, 0.4545, 0.7815], ["O", 0.3391, 0.6954, 0.8736], ["O", 0.0066, 0.1685, 0.621], ["Ga", 0.1283, 0.9004, 0.5896], ["O", 0.5051, 0.7649, 0.0055], ["O", 0.8446, 0.7664, 0.6224], ["Ga", 0.7492, 0.007, 0.1285], ["Ga", 0.3005, 0.0166, 0.4216], ["O", 0.8394, 0.4061, 0.3395], ["O", 0.6303, 0.7372, 0.7473], ["O", 0.024, 0.0758, 0.8792], ["O", 0.933, 0.7593, 0.8746], ["Ga", 0.5001, 0.8675, 0.1234], ["Ga", 0.8989, 0.8553, 0.7522], ["O", 0.5781, 0.0082, 0.1048], ["Ga", 0.6149, 0.4494, 0.6737], ["Ga", 0.3391, 0.7044, 0.0342], ["O", 0.8338, 0.5739, 0.164], ["O", 0.5479, 0.5582, 0.8689], ["O", 0.753, 0.8438, 0.1452], ["O", 0.6771, 0.9117, 0.4045], ["Ge", 0.1257, 0.4623, 0.8321], ["O", 0.429, 0.3507, 0.236], ["Ga", 0.9048, 0.839, 0.4828], ["O", 0.7398, 0.6367, 0.9855], ["Ga", 0.327, 0.2314, 0.2105], ["Ga", 0.2486, 0.8057, 0.2529], ["O", 0.8478, 0.204, 0.4136], ["Ge", 0.3736, 0.2892, 0.7254], ["Ge", 0.0725, 0.3685, 0.0545], ["O", 0.646, 0.2997, 0.3519], ["O", 0.0383, 0.3976, 0.7192], ["Ga", 0.7124, 0.7999, 0.2925], ["O", 0.7278, 0.848, 0.9215], ["Ga", 0.163, 0.0054, 0.9198], ["Ga", 0.1109, 0.2925, 0.616], ["O", 0.5152, 0.7562, 0.4996], ["Ga", 0.7827, 0.2678, 0.2656], ["O", 0.2125, 0.3031, 0.1231], ["Ga", 0.5054, 0.8819, 0.4016], ["O", 0.5454, 0.8092, 0.2634], ["O", 0.764, 0.5043, 0.7321], ["O", 0.3644, 0.614, 0.1602], ["O", 0.1388, 0.0706, 0.0638], ["Ga", 0.7585, 0.0517, 0.4092], ["O", 0.0291, 0.1324, 0.299], ["O", 0.3934, 0.6288, 0.6691], ["Ga", 0.5171, 0.1559, 0.5249], ["O", 0.2622, 0.2739, 0.6295], ["O", 0.8979, 0.9961, 0.4728], ["O", 0.1189, 0.9033, 0.2479], ["O", 0.9747, 0.7414, 0.1022], ["Ga", 0.0787, 0.6156, 0.1437], ["O", 0.0724, 0.3088, 0.4634], ["O", 0.3633, 0.217, 0.8557], ["O", 0.6059, 0.2575, 0.9625], ["Ga", 0.9789, 0.1047, 0.0315], ["O", 0.8517, 0.3695, 0.5727], ["O", 0.9191, 0.9852, 0.1193], ["Ga", 0.7344, 0.2799, 0.5024], ["O", 0.0252, 0.4877, 0.9469], ["O", 0.3321, 0.8657, 0.3723], ["O", 0.0567, 0.7928, 0.4928], ["O", 0.6716, 0.1272, 0.5234], ["Ga", 0.6174, 0.7084, 0.91], ["O", 0.4923, 0.5059, 0.3761], ["Ga", 0.4965, 0.7523, 0.6575], ["Ga", 0.3052, 0.2907, 0.9835], ["O", 0.6035, 0.3382, 0.5673], ["O", 0.7434, 0.4225, 0.9344], ["O", 0.1747, 0.6574, 0.0258], ["O", 0.5935, 0.4855, 0.0986]]}, "structure_after_r2scan": {"lattice_angstrom": [[11.451, 0.018, 0.034], [0.018, 11.386, 0.129], [0.034, 0.129, 11.994]], "sites_fractional": [["Ga", 0.9545, 0.4002, 0.4499], ["O", 0.7717, 0.3361, 0.1311], ["O", 0.1562, 0.8438, 0.8858], ["O", 0.9582, 0.264, 0.0316], ["Ga", 0.8754, 0.3739, 0.7224], ["Ga", 0.7866, 0.2717, 0.9752], ["O", 0.8137, 0.9916, 0.7623], ["Ga", 0.5725, 0.4193, 0.9512], ["Ga", 0.5695, 0.6165, 0.4499], ["Ga", 0.2981, 0.8384, 0.7987], ["Ga", 0.8344, 0.7613, 0.0202], ["O", 0.7859, 0.0987, 0.9929], ["O", 0.3299, 0.8493, 0.1209], ["O", 0.1302, 0.6143, 0.7707], ["O", 0.1568, 0.3268, 0.9169], ["Ga", 0.7147, 0.0011, 0.8821], ["Ga", 0.4025, 0.554, 0.8141], ["O", 0.1957, 0.573, 0.523], ["Ga", 0.4389, 0.0455, 0.7812], ["Ga", 0.7441, 0.6482, 0.6754], ["O", 0.1486, 0.6747, 0.277], ["Ga", 0.1281, 0.0613, 0.2163], ["O", 0.3007, 0.998, 0.8469], ["O", 0.7417, 0.1069, 0.2568], ["O", 0.0165, 0.9383, 0.6896], ["O", 0.4438, 0.0166, 0.4702], ["O", 0.4582, 0.1623, 0.675], ["Ge", 0.7479, 0.4965, 0.0819], ["O", 0.4431, 0.8897, 0.7261], ["O", 0.8807, 0.7864, 0.3327], ["O", 0.3885, 0.1757, 0.0708], ["O", 0.9629, 0.5663, 0.4241], ["O", 0.85, 0.2415, 0.8082], ["Ga", 0.103, 0.6482, 0.4261], ["O", 0.5611, 0.0476, 0.8794], ["O", 0.4046, 0.4215, 0.9925], ["O", 0.7018, 0.6461, 0.3655], ["O", 0.2756, 0.1023, 0.2774], ["O", 0.6309, 0.5797, 0.5872], ["Ga", 0.435, 0.4828, 0.1368], ["Ga", 0.2354, 0.6457, 0.646], ["O", 0.4883, 0.4006, 0.7533], ["O", 0.043, 0.466, 0.1558], ["Ga", 0.5276, 0.1333, 0.0098], ["Ga", 0.9384, 0.1005, 0.7482], ["Ga", 0.8368, 0.5656, 0.3219], ["Ge", 0.5013, 0.3588, 0.37], ["Ga", 0.0048, 0.1314, 0.4501], ["Ga", 0.0833, 0.6994, 0.9008], ["Ga", 0.9609, 0.859, 0.211], ["O", 0.2346, 0.8099, 0.6563], ["O", 0.423, 0.2486, 0.4362], ["O", 0.1611, 0.0326, 0.4962], ["O", 0.2814, 0.4476, 0.7804], ["O", 0.3404, 0.6961, 0.8745], ["O", 0.0039, 0.1656, 0.6218], ["Ga", 0.1252, 0.9032, 0.5854], ["O", 0.5033, 0.7697, 0.0074], ["O", 0.8481, 0.761, 0.623], ["Ga", 0.7484, 0.0124, 0.1345], ["Ga", 0.2943, 0.0205, 0.4124], ["O", 0.8519, 0.4054, 0.3349], ["O", 0.636, 0.7401, 0.7512], ["O", 0.0215, 0.0677, 0.8793], ["O", 0.9296, 0.7523, 0.8736], ["Ga", 0.4981, 0.8683, 0.1249], ["Ga", 0.9005, 0.8491, 0.7506], ["O", 0.5792, 0.0111, 0.1052], ["Ga", 0.6184, 0.4409, 0.6702], ["Ga", 0.3383, 0.7088, 0.0306], ["O", 0.825, 0.5839, 0.1738], ["O", 0.5499, 0.5636, 0.875], ["O", 0.7597, 0.8461, 0.1539], ["O", 0.6744, 0.9074, 0.4013], ["Ge", 0.1288, 0.4582, 0.8218], ["O", 0.4246, 0.3532, 0.2369], ["Ga", 0.9047, 0.8297, 0.4812], ["O", 0.737, 0.639, 0.9956], ["Ga", 0.3231, 0.2334, 0.2019], ["Ga", 0.2473, 0.8067, 0.2497], ["O", 0.8477, 0.2012, 0.4159], ["Ge", 0.3745, 0.2948, 0.7296], ["Ge", 0.0711, 0.3736, 0.0432], ["O", 0.6473, 0.3138, 0.3564], ["O", 0.0412, 0.3951, 0.7133], ["Ga", 0.7078, 0.7949, 0.2932], ["O", 0.7255, 0.8516, 0.9344], ["Ga", 0.1623, 0.998, 0.9245], ["Ga", 0.113, 0.2862, 0.6137], ["O", 0.5123, 0.758, 0.5039], ["Ga", 0.7844, 0.2699, 0.2706], ["O", 0.2093, 0.3081, 0.1141], ["Ga", 0.5009, 0.8815, 0.4005], ["O", 0.5407, 0.8106, 0.2635], ["O", 0.7636, 0.4947, 0.7342], ["O", 0.3614, 0.616, 0.1557], ["O", 0.136, 0.0698, 0.0606], ["Ga", 0.7574, 0.0486, 0.4086], ["O", 0.0283, 0.1411, 0.2983], ["O", 0.3979, 0.633, 0.674], ["Ga", 0.5103, 0.1538, 0.5298], ["O", 0.2654, 0.2731, 0.6339], ["O", 0.8992, 0.9895, 0.4683], ["O", 0.1129, 0.9024, 0.2472], ["O", 0.9751, 0.7459, 0.1023], ["Ga", 0.0811, 0.6189, 0.1435], ["O", 0.0774, 0.3027, 0.4651], ["O", 0.3687, 0.2168, 0.8563], ["O", 0.6126, 0.2613, 0.9647], ["Ga", 0.9739, 0.1031, 0.0237], ["O", 0.8493, 0.3689, 0.5691], ["O", 0.9199, 0.9955, 0.1305], ["Ga", 0.7318, 0.2749, 0.5018], ["O", 0.0317, 0.4963, 0.9339], ["O", 0.3275, 0.8662, 0.3673], ["O", 0.0608, 0.7905, 0.4921], ["O", 0.6665, 0.1198, 0.5188], ["Ga", 0.6182, 0.7132, 0.9136], ["O", 0.479, 0.5066, 0.3923], ["Ga", 0.5026, 0.7591, 0.659], ["Ga", 0.3057, 0.2903, 0.9789], ["O", 0.6013, 0.3289, 0.5713], ["O", 0.7542, 0.4299, 0.9453], ["O", 0.1748, 0.6573, 0.0244], ["O", 0.5923, 0.4849, 0.1001]]}, "run_times": ["r²SCAN and HSE06 on the channel's crystal in our DFT code (8 atoms): 26 s on 16 vCPUs (Intel Xeon).", "melt, quench and vibrations of the glass with PET-MAD, 6 runs (125 atoms): 2,273 to 2,785 s each on 4 vCPUs (AMD EPYC).", "r²SCAN relaxation of the glass in our DFT code, 6 runs (125 atoms): 166 to 715 s each on 16 vCPUs (AMD EPYC, Intel Xeon).", "levels of the glass in our DFT code, once with HSE06 and twice with dielectric-dependent PBE0, 6 runs (125 atoms): 466 to 1,133 s each on 16 vCPUs (AMD EPYC, Intel Xeon).", "melt and quench of the insulator on the channel with PET-MAD, 10 runs (239 atoms): 616 to 1,531 s each on 16 vCPUs (AMD EPYC, Intel Xeon).", "r²SCAN relaxation of the stack in our DFT code, 10 runs (239 atoms): 139 to 289 s each on 16 vCPUs (AMD EPYC, Intel Xeon)."]}